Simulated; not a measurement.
{"formula": "Ta2V3Ru", "space_group": "R-3m", "property": "electric field gradients and quadrupole couplings", "method": {"name": "r²SCAN", "program": "dft", "known_error": "In our tests on 74 crystals, 83 quadrupole couplings of various elements lay typically 10% from the measured ones, and within 25% four times in five, though small ones can be far off."}, "notes": ["The gradients are for atoms at rest. Vzz is the tensor's principal value of largest size. A coupling is the size of eQVzz/h, for the isotope's tabulated quadrupole moment Q (Stone, IAEA, INDC(NDS)-0833, 2021).", "Spin–orbit coupling is left out, which can move the gradients at and beside Ta. In our tests it moved some heavy elements' by next to nothing, and Bi's in Bi₂Se₃ by over half."], "caution": "Some of these results are doubtful; see the notes after them.", "values": {"sites": {"Ta": {"Vzz_1e21_V_per_m2": -6.21, "asymmetry": 0.0, "isotope": "181Ta", "quadrupole_coupling_size_MHz": 476, "highest_NQR_line_MHz": 102}, "V": {"Vzz_1e21_V_per_m2": 1.2, "asymmetry": 0.7, "Vzz_axis": "at right angles to c", "isotope": "51V", "quadrupole_coupling_size_MHz": 1.51, "highest_NQR_line_MHz": 0.307}, "Ru": {"Vzz_1e21_V_per_m2": 0.86, "asymmetry": 0.0, "isotope": "101Ru", "quadrupole_coupling_size_MHz": 9.58, "highest_NQR_line_MHz": 2.87}}}, "structure": {"cell": {"a": 5.044, "c": 12.253}, "sites": [["Ta", "6c", 0, 0, 0.3741], ["V", "9d", 0.5, 0, 0.5], ["Ru", "3a", 0, 0, 0]], "relaxed_in": "r²SCAN", "starting_structure": "a calculated one from the Alexandria database"}, "ground_state": {"method": "r²SCAN", "program": "dft", "energy_above_hull_meV_per_atom": 0, "magnetic_order": "none"}, "notes_on_the_results": {"notes": ["By Löwdin's projections, V's d orbitals hold 3.98 electrons, and dxy + dx²−y² − (dxz + dyz)/2 − dz² is +0.02, with z along the axis of Vzz. These counts move charge from anions to cations, so they compare only between sites with like neighbours, and to about 0.03 electron. A positive imbalance makes Vzz more positive, but uneven p orbitals, which aren't counted, often outweigh it.", "At Ta and Ru, a coarser mesh of k-points may change the gradient by up to a quarter, or by 0.04 × 10²¹ V/m² where it is small."]}, "run_times": {"this_property": ["r²SCAN single point with electric field gradients (6 atoms, 16×16×16 k-mesh): 10 s on 16 vCPUs (AMD EPYC).", "r²SCAN single point with electric field gradients (6 atoms, 13×13×13 k-mesh): 20 s on 4 vCPUs (AMD EPYC).", "r²SCAN single point (6 atoms, 1,024 k-points): 14 s on 4 vCPUs (AMD EPYC).", "Together these used 4.9 vCPU-minutes."]}}